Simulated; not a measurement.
{"formula": "SrNbO2N", "space_group": "Ima2", "property": "dielectric response", "method": {"name": "r²SCAN perturbation theory, at 0 K", "program": "dft", "known_error": "In our tests against measurements, in r²SCAN, electronic permittivities over 5, in transition metals' compounds, were typically 16% too high (12 crystals)."}, "notes": ["In our tests on crystals that have gaps under 1.5 eV and no Pb or Bi, the electronic permittivity was up to 40% off.", "The indices and the reflectance, at normal incidence, hold well below the gap and above the vibrations, and the polarisability is by Clausius and Mossotti's relation. A single permittivity is a mean over directions, and the single index and the reflectance follow from the mean electronic permittivity. The principal indices are listed lowest first, and the birefringence is their spread.", "Tensors have x along a and y in the plane of a and b, and a Born tensor is that of the atom at its site's listed position, with a row for each direction of the field. An element's sites are numbered in the structure's order.", "The listed frequencies are harmonic, at Γ and transverse, with each degenerate set given once, and a negative one is imaginary. Stability away from Γ wasn't calculated."], "caution": "Some of these results are doubtful; see the notes after them.", "structure": {"cell": {"a": 5.705, "b": 5.731, "c": 8.059}, "sites": [["Sr", "4b", 0.25, 0.2464, 0], ["Nb", "4b", 0.25, 0.7353, 0.2469], ["O", "4a", 0, 0, 0.1993], ["O", "4b", 0.25, 0.6947, 0.9823], ["N", "4a", 0, 0, 0.7576]], "relaxed_in": "r²SCAN", "starting_structure": "a calculated one from the Open Quantum Materials Database"}, "values": {"static_permittivity": null, "electronic_permittivity": 8.19, "ionic_permittivity": null, "refractive_index": 2.86, "principal_refractive_indices": [2.368, 2.72, 3.403], "birefringence": 1.036, "reflectance_below_the_gap": 0.233, "electronic_polarisability_Å3_per_formula_unit": 11.1, "static_permittivity_tensor": null, "electronic_permittivity_tensor": [[11.6, 0, 0], [0, 7.4, 0], [0, 0, 5.61]], "born_charges_e": [{"site": "Sr", "mean": 2.46, "tensor": [[2.34, 0, 0], [0, 2.46, 0.07], [0, -0.05, 2.57]]}, {"site": "Nb", "mean": 9.03, "tensor": [[11.68, 0, 0], [0, 8.71, -0.55], [0, 0.48, 6.68]]}, {"site": "O1", "mean": -3.33, "tensor": [[-3.61, 1.05, 0], [2.05, -4.46, 0], [0, 0, -1.94]]}, {"site": "O2", "mean": -3.23, "tensor": [[-2.09, 0, 0], [0, -2.25, 1.4], [0, 0.55, -5.37]]}, {"site": "N", "mean": -4.91, "tensor": [[-8.32, 5.03, 0], [2.54, -4.47, 0], [0, 0, -1.95]]}], "infrared_active_frequencies_cm-1": [-244, 117, 120, 141, 142, 144, 149, 174, 193, 246, 254, 291, 304, 344, 426, 429, 460, 511, 529, 570, 579, 942], "permittivity_that_each_adds": null, "other_optical_frequencies_cm-1": [58, 138, 254, 337, 421], "highest_polar_longitudinal_frequency_cm-1": 976}, "ground_state": {"method": "r²SCAN", "program": "dft", "energy_above_hull_meV_per_atom": 10, "magnetic_order": "none"}, "notes_on_the_results": {"notes": ["The least direct gap is only 0.89 eV in r²SCAN, whose gaps are usually too narrow, so the electronic permittivity and the figures that grow with it may be too large. In our tests r²SCAN's ε∞ was 7% above measurement in GaAs, but 29% in Cu₂O, whose band edge has d states.", "The static permittivity is too unsure to count as a result. A vibration at Γ is imaginary, at 244i cm⁻¹, so in r²SCAN the crystal would distort, unless zero-point motion or heat holds it. The ions' response holds only at a minimum. Moving the atoms along the vibration at 244i cm⁻¹ would lower the space group to Cc. From the electrons and the real vibrations alone, the static permittivity would be 22.0 along a, 168 along b and 39.6 along c, with a mean of 76.6. That leaves out a polar vibration that came out imaginary or at zero, so a real crystal's value may be far higher for a field along that vibration's dipole.", "The lowest optical vibration's kinetic energy is 35% O, 33% Nb and 32% N, and the highest one's 70% N and 30% O.", "By site, the lowest vibration's kinetic energy is 33% Nb, 32% N, 23% O1 and 12% O2.", "The remaining notes are on the crystal's structure and ground state.", "The crystal's relaxation began in space group C2 with 10 atoms in the primitive cell, and ended within 0.03 Å of the higher symmetry of space group Ima2.", "The crystal lies 10 meV per atom above another structure of this formula, one from OQMD in space group Ima2 too but with its atoms arranged differently.", "At its size, the gap in r²SCAN is typically 20 to 40% too narrow, by our tests, and can be under half the real one."]}, "run_times": {"this_property": ["r²SCAN DFPT Γ-point phonons, permittivity and Born charges with their ground state (10 atoms, 192 k-points, 600-point k-mesh for the density and further k-points of its own for the field's response): 53 s on 16 vCPUs (AMD EPYC)."]}}